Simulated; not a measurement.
{"formula": "Y3Ga5O12", "space_group": "Ia-3d", "property": "sound speeds, the Debye temperature, and rough estimates of the thermal conductivity", "method": {"name": "Christoffel's equation for sound, starting from the crystal as relaxed in PBE+D3", "program": "dft", "run_in": "PBE+D3", "by_quantity": ["Debye temperature, longitudinal speed of sound, transverse speed of sound: PBE+D3, from the elastic constants"], "in_general": "The elastic constants, from strained cells in the ground state's own method, give the speeds and the Debye temperature. Cahill's model gives the conductivity of a glass, and Slack's formula a rough one for the crystal, with no scattering calculated and the anharmonicity guessed from Poisson's ratio. In our test on 51 measured crystals, with r²SCAN's elastic constants, Slack's was typically off by a factor of 2.6, either way. The ground state's own program gives the stresses. Our own scripts fit the elastic constants to them, and apply the published formulas."}, "values": {"longitudinal_sound_speed_of_a_polycrystal_in_km/s": 6.89, "shear_sound_speed_of_a_polycrystal_in_km/s": 3.79, "Debye_mean_of_the_sound_speeds_in_km/s": 4.23, "highest_sound_speed_in_any_direction_in_km/s": 6.96, "lowest_sound_speed_in_any_direction_in_km/s": 3.65, "acoustic_impedance_of_a_polycrystal_in_MRayl": 39.4, "Debye_temperature_from_the_elastic_constants_in_K": 554, "least_lattice_thermal_conductivity_at_300_K_by_Cahill's_model_in_W/(m_K)": 1.26, "lattice_thermal_conductivity_at_300_K_by_Slack's_formula_in_W/(m_K)": 3.2}, "structure": {"cell": {"a": 12.335}, "sites": [["Y", "24c", 0.125, 0, 0.25], ["Ga", "16a", 0, 0, 0], ["Ga", "24d", 0.375, 0, 0.25], ["O", "96h", 0.027, 0.0563, 0.6503]], "relaxed_in": "PBE+D3", "starting_structure": "a measured one from the Crystallography Open Database"}, "notes_on_the_results": {"notes": ["Sound, from the elastic constants by the DFT code's PBE+D3: in a polycrystal 6.89 km/s lengthwise and 3.79 in shear, from a bulk modulus of 161 GPa, a shear modulus of 82.2 GPa and a density of 5.71 g/cm³. Its acoustic impedance is 39.4 MRayl.", "The three waves' speeds in km/s are 6.79, 3.89 and 3.89 along a. Over all directions they range from 3.65 to 6.96.", "Debye temperature: 554 K, from a mean speed of 4.23 km/s, which is over the single crystal's directions and weights the slowest waves most.", "Cahill's model gives 1.26 W/(m K) at 300 K for the conductivity that its lattice would have as a glass, which is roughly the least that it could have.", "Slack's formula gives 3.2 W/(m K) at 300 K, for 80 atoms in the primitive cell and a Grüneisen parameter of 1.67, which is only guessed from Poisson's ratio, 0.28. No scattering of phonons was calculated."]}, "run_times": {"this_calculation": ["PBE+D3 relaxation in a fixed cell for the elastic constants, 2 runs (80 atoms, 3×3×3 k-mesh, 6 steps): 87 to 99 s each on 16 vCPUs (AMD EPYC)."]}}